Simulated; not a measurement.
{"formula": "Pt3Ag2", "space_group": "I4/mmm", "property": "electric field gradients and quadrupole couplings", "method": {"name": "r²SCAN", "program": "dft", "known_error": "In our tests on 74 crystals, none a known magnet or with a U, 83 quadrupole couplings lay typically 10% from the measured ones, but small ones can be far off, and in four salts with nearly degenerate d orbitals Fe's Mössbauer splittings were mostly 1.6 to 3 times too large."}, "notes": ["Spin–orbit coupling is left out, which can move the gradients at and beside Pt. In our tests it moved some heavy elements' by next to nothing, and Bi's in Bi₂Se₃ by over half.", "The gradients are those of the magnetic state, whose order, uneven filling of the orbitals or slight distortion can give a site a gradient or an asymmetry that the structure's symmetry forbids."], "caution": "Some of these results are doubtful; see the notes after them.", "structure": {"cell": {"a": 2.783, "c": 20.616}, "sites": [["Pt", "2a", 0, 0, 0], ["Pt", "4e", 0, 0, 0.404], ["Ag", "4e", 0, 0, 0.1975]], "relaxed_in": "r²SCAN", "starting_structure": "a calculated one from the Alexandria database"}, "values": {"sites": null}, "ground_state": {"method": "r²SCAN", "program": "dft", "energy_above_hull_meV_per_atom": 56, "magnetic_order": "antiferromagnetic", "kind_of_order_is_decided_in_this_method": false}, "notes_on_the_results": {"notes": ["The gradients are for atoms at rest. Vzz is the tensor's principal value of largest size, in 10²¹ V/m², and η its asymmetry. A site's number counts its element's sites in the structure's order. None is given as a value, since a gradient at Pt didn't settle.", "The gradient at Pt1 didn't settle, since its Vzz of about −0.02 changes by 0.23 on a coarser mesh of k-points.", "At Pt2, Vzz = +0.190 along c and η = 0. A coarser mesh of k-points changes it by 14%.", "By Löwdin's projections, Pt2's d orbitals hold 9.06 electrons, and dxy + dx²−y² − (dxz + dyz)/2 − dz² is −0.11, with z along the axis of Vzz. These counts move charge from anions to cations, so they compare only between sites with like neighbours, and to about 0.03 electron. A positive imbalance makes Vzz more positive, but uneven p orbitals, which aren't counted, often outweigh it.", "Vzz at other sites: Ag −1.07.", "At another element's site that isn't called unsure, a coarser mesh of k-points may change the gradient by up to a quarter, or by 0.04 × 10²¹ V/m² where it is small.", "The remaining notes are on the crystal's structure and ground state.", "Another structure of this formula, one from Alexandria in space group R-3m, lies 34 meV per atom below the crystal.", "The magnetic order is undecided, since the lowest states are too close to rank with confidence. DFT often gives a metal weak moments that the real one lacks, so this one's may not be real.", "The moments vanish in a run with spin–orbit coupling, so the magnetic order that is given may exist only without it."]}, "run_times": {"this_property": ["r²SCAN single point with electric field gradients, 2 runs (10 atoms, spin-polarised, 800 eV cutoff): 77 s (1,156 k-points) and 4.8 min (2,646 k-points) on 16 vCPUs (Intel Xeon).", "r²SCAN single point (10 atoms, 800 k-points, spin-polarised): 56 s on 16 vCPUs (Intel Xeon).", "Together these used 1.9 vCPU-hours."]}}